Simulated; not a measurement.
{"formula": "Cr3NbS8", "space_group": "R-3m", "property": "relaxed structure and formation energy", "method": {"name": "r²SCAN", "program": "dft", "known_error": "On magnetic metals in our tests, it missed measured formation enthalpies by 0.08 eV per atom and volumes by 2% on average. Its competing phases and elements may have used any of our builds. Put on one zero, their energies agreed within 0.13 meV per atom in nine of ten, but about one magnetic run in fifty ended in another state."}, "notes": ["A learned potential took the relaxation's first steps, and DFT finished it. No distortion of lower symmetry was looked for, except any that an order of spins or orbitals brings, so the crystal may be unstable against one.", "The hull is built from a list of measured and predicted phases of these elements, in the same method. Most of those were relaxed by a learned potential and then loosely by DFT, which in a few left the potential's cell as it was.", "In our tests the cohesive energies of 22 transition metals missed by 0.4 eV per atom on average, and a compound carries its elements' errors in proportion.", "The states at the Fermi level are averaged over about 0.1 eV.", "A label such as S1 counts that element's sites, in the structure's order.", "The formation energy is relative to antiferromagnetic bcc Cr, bcc Nb and orthorhombic S₈.", "Our list of phases has no other structure of this formula, so none was compared.", "The relaxed crystal is itself among the listed phases, one from the Materials Project.", "Without a U, r²SCAN can turn an insulating sulfide or selenide with moments into a metal, as r²SCAN did GaV₄S₈ in our tests, though most such metals had no gap in HSE06 either.", "r²SCAN can give a metal moments that are too large, or that the real one lacks, and can choose the wrong order."], "structure": {"cell": {"a": 6.913, "c": 16.404}, "sites": [["Cr", "9d", 0.5, 0, 0.5], ["Nb", "3a", 0, 0, 0], ["S", "6c", 0, 0, 0.2451], ["S", "18h", 0.1671, 0.8329, 0.5802]], "relaxed_in": "r²SCAN", "before_relaxation": {"source": "a calculated one from the Materials Project", "space_group": "R-3m", "cell": {"a": 6.91, "c": 16.449}, "sites": [["Cr", "9d", 0.5, 0, 0.5], ["Nb", "3a", 0, 0, 0], ["S", "6c", 0, 0, 0.2446], ["S", "18h", 0.1658, 0.8342, 0.5795]]}}, "values": {"formation_energy_eV_per_atom": -0.859, "energy_above_hull_meV_per_atom": 111, "cohesive_energy_eV_per_atom": 4.24, "band_gap_eV": 0.0, "states_at_fermi_level_per_eV_per_atom": 0.55, "unenhanced_sommerfeld_coefficient_mJ_per_K2_per_mol_of_atoms": 1.29, "density_g_per_cm3": 3.71, "volume_Å3_per_atom": 18.86, "magnetic_order": "ferromagnetic", "kind_of_order_is_decided_in_this_method": true, "net_moment_μB_per_formula_unit": 7.09, "dimensions_of_bonding": 3, "is_polar": false, "nearest_neighbours_Å": {"Cr–S": 2.37, "Nb–S": 2.44}, "neighbours": {"Cr": "6 S (2 at 2.37 and 4 at 2.39 Å) [CrS₆ octahedron, angles 87 to 93°]", "Nb": "6 S at 2.44 Å [NbS₆ octahedron]", "S1": "3 Cr at 2.37 Å", "S2": "2 Cr at 2.39 Å and 1 Nb at 2.44 Å"}, "shortest_distances_of_other_pairs_Å": {"Cr–Nb": 3.38, "Cr–Cr": 3.46}, "lowest_mixture_of_other_formulas": [{"formula": "Cr2S3", "space_group": "R-3", "share_of_atoms": 0.625, "formation_energy_eV_per_atom": -1.044, "structure_is_from": "the Materials Project"}, {"formula": "NbS4", "space_group": "C2/c", "share_of_atoms": 0.208, "formation_energy_eV_per_atom": -0.766, "structure_is_by_analogy": true}, {"formula": "NbS3", "space_group": "P2_1/m", "share_of_atoms": 0.167, "formation_energy_eV_per_atom": -0.947, "structure_is_from": "the Materials Project"}], "energy_above_that_mixture_meV_per_atom": 111}, "notes_on_the_results": {"notes": ["Through its 6 S, Cr shares edges with 4 Cr and 2 Nb. Through its 6 S, Nb shares edges with 6 Cr."]}, "run_times": {"relaxation_and_ground_state": ["The learned potential PET-OMat, first guess at the structure, which DFT may not use (12 atoms): 9 s on 4 vCPUs (AMD EPYC).", "r²SCAN single point, 12 runs: from 7 s (12 atoms, 50 k-points, spin-polarised) to 2.6 min (24 atoms, 108 k-points, spin-polarised, light settings) on 4 vCPUs, summing to 10 min.", "r²SCAN single point, 3 runs (spin-polarised): from 7 s (24 atoms, 108 k-points, light settings) to 53 s (48 atoms, 121 k-points) on 16 vCPUs (AMD EPYC), summing to 75 s.", "r²SCAN relaxation (12 atoms, 6×6×6 k-mesh, spin-polarised, 6 steps): 19 s on 4 vCPUs (AMD EPYC 9R45).", "r²SCAN relaxation (48 atoms, 121 k-points, spin-polarised, 10 steps): 2.4 min on 16 vCPUs (AMD EPYC).", "r²SCAN single point with band energies (12 atoms, 484 k-points, bands at 111 k-points, spin-polarised): 36 s on 4 vCPUs (AMD EPYC 9R45).", "Together these used 1.7 vCPU-hours."]}}